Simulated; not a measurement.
{"formula": "Mg3NiPd2", "space_group": "P4/mmm", "property": "plasma frequency and Fermi velocity", "method": {"name": "r²SCAN", "program": "The DFT code and BoltzTraP2 26.3.1", "known_error": "In our tests on 28 metals, its plasma frequencies missed the measured ones by 13% in the median and were mostly too high, most of all in the magnets Fe and FeSn, at 1.7 and 2.6 times the measured."}, "notes": ["BoltzTraP2 interpolated the bands from 1360 irreducible k-points. The sums over the Fermi surface are at 300 K, without spin–orbit coupling. The plasma frequency is Drude's, unscreened. All electrons are taken to have one mean free path λ, which isn't calculated. Correlations that make electrons heavier are left out.", "These are the figures of the magnetic order that is given, and can change much with that order."], "caution": "The crystal's structure or ground state is in some doubt; see the notes after the results.", "values": {"plasma_frequency_eV": 6.38, "rms_fermi_velocity_1e5_m_per_s": 8.0, "resistivity_times_mean_free_path_1e-16_ohm_m2": 10.5, "lowest_plasma_frequency_eV": 5.86, "highest_plasma_frequency_eV": 7.29, "resistivity_times_mean_free_path_along_best_axis_1e-16_ohm_m2": 8.56, "resistivity_times_mean_free_path_along_worst_axis_1e-16_ohm_m2": 11.9, "spin_polarisation_of_current_percent": 11}, "structure": {"cell": {"a": 3.067, "c": 9.599}, "sites": [["Mg", "1a", 0, 0, 0], ["Mg", "2g", 0, 0, 0.3432], ["Ni", "1d", 0.5, 0.5, 0.5], ["Pd", "2h", 0.5, 0.5, 0.1718]], "relaxed_in": "r²SCAN", "starting_structure": "a calculated one from the Alexandria database"}, "ground_state": {"method": "r²SCAN", "program": "dft", "energy_above_hull_meV_per_atom": 31, "magnetic_order": "ferromagnetic", "kind_of_order_is_decided_in_this_method": false}, "notes_on_the_results": {"notes": ["The plasma frequency is 5.86 eV in the ab plane and 7.29 along c, with a root mean square of 6.38.", "The resistivity times λ is 11.9 × 10⁻¹⁶ Ω m² in the ab plane and 8.56 along c, with a harmonic mean of 10.5.", "The mean plasma frequency is 4.74 eV for the majority spin and 4.26 eV for the minority spin, which add in squares. In these sums the two spins have 0.20 and 0.17 states per eV and atom, with root-mean-square velocities of 8.13 and 7.84 × 10⁵ m/s. With one relaxation time, the current's spin polarisation is 11%, in favour of the majority spin.", "The remaining notes are on the crystal's structure and ground state.", "The magnetic order is undecided, since the lowest states are too close to rank with confidence. DFT often gives a metal weak moments that the real one lacks, so this one's may not be real."]}, "run_times": {"this_property": ["r²SCAN single point with band energies (6 atoms, 972 k-points, bands at 90 k-points, spin-polarised): 37 s on 4 vCPUs (AMD EPYC).", "r²SCAN single point with band energies, 7 runs (6 atoms, 972 k-points, spin-polarised): from 14 s (bands at 528 k-points) to 20 s (bands at 680 k-points) on 16 vCPUs (AMD EPYC), summing to 2.0 min.", "BoltzTraP2, band interpolation and Boltzmann transport, 4 runs (6 atoms, 13 bands): from 25 s (216 irreducible k-points) to 36 s (1,360 irreducible k-points) on 4 vCPUs (AMD EPYC), summing to 2.0 min.", "Together these used 43 vCPU-minutes."]}}